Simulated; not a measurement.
{"formula": "MnCr2TiO6", "space_group": "R3", "property": "magnetic ordering temperature, exchange couplings and magnons", "method": {"name": "r²SCAN linear response, with a classical Monte Carlo", "program": "The DFT code and UppASD 6.0.2"}, "notes": ["The spins are turned slightly, with all the electrons free to relax, and the energy is mapped on E = −Σ J e·e over pairs of unit vectors, so a positive J favours parallel spins.", "In a ferrimagnet the Curie–Weiss temperature describes only the susceptibility far above the transition, and says little about the transition itself.", "The response leaves out the U with which the crystal was relaxed.", "The Curie–Weiss temperature is much rougher than an ordering temperature, and can have the wrong sign where couplings compete.", "A coupling's neighbours are the number of such pairs that an atom of its first site has, on average.", "An element's sites are numbered as they come in the structure.", "The remaining notes are on the crystal's structure and ground state.", "In our tests on oxides, the gap in r²SCAN with a U missed measured ones by 0.5 eV on average, and was about as often too wide as too narrow.", "r²SCAN+U can choose the wrong magnetic order, or give one to a crystal that really has none."], "structure": {"cell": {"a": 5.076, "c": 13.759}, "sites": [["Mn", "3a", 0, 0, 0], ["Cr", "3a", 0, 0, 0.2106], ["Cr", "3a", 0, 0, 0.7111], ["Ti", "3a", 0, 0, 0.5091], ["O", "9b", -0.0028, 0.3162, 0.1197], ["O", "9b", 0.0574, 0.6954, 0.2798]], "relaxed_in": "r²SCAN+U (U = 1.7 eV on Mn, 1 eV on Cr and 1.4 eV on Ti)", "starting_structure": "a calculated one from the Alexandria database"}, "values": {"curie_temperature_K": 186, "mean_field_temperature_K": 275, "curie_weiss_temperature_K": -287, "model_keeps_the_order": true, "magnon_bandwidth_meV": 40, "spin_wave_stiffness_meV_Å2": 647, "exchange_stiffness_pJ_per_m": 2.5, "mean_spins_with_what_they_induce_μB": {"Mn": 4.88, "Cr1": 2.91, "Cr2": 2.98}, "chief_couplings": [{"pair": "Mn–Cr1", "distance_Å": 2.9, "neighbours": 1, "spins": "opposed", "J_meV": -14.6}, {"pair": "Mn–Cr1", "distance_Å": 3.38, "neighbours": 3, "spins": "opposed", "J_meV": -13.3}, {"pair": "Mn–Cr1", "distance_Å": 5.84, "neighbours": 3, "spins": "opposed", "J_meV": -0.31}, {"pair": "Mn–Cr1", "distance_Å": 5.84, "neighbours": 3, "spins": "opposed", "J_meV": 0.28}, {"pair": "Mn–Cr2", "distance_Å": 2.99, "neighbours": 3, "spins": "opposed", "J_meV": -15.2}, {"pair": "Mn–Cr2", "distance_Å": 3.98, "neighbours": 1, "spins": "opposed", "J_meV": -0.18}, {"pair": "Cr1–Cr2", "distance_Å": 3.72, "neighbours": 3, "spins": "parallel", "J_meV": 1.8}, {"pair": "Cr1–Cr2", "distance_Å": 3.72, "neighbours": 3, "spins": "parallel", "J_meV": -1.3}, {"pair": "Mn–Mn", "distance_Å": 5.44, "neighbours": 6, "spins": "parallel", "J_meV": -0.6}]}, "ground_state": {"method": "r²SCAN+U", "program": "dft", "energy_above_hull_meV_per_atom": 48, "magnetic_order": "ferrimagnetic"}, "notes_on_the_results": {"notes": ["In this calculation it is an insulator.", "All of one atom's couplings add up to: Mn +98.1, Cr1 +56.5, Cr2 +48.7 meV. In such a sum each counts as positive where it favours this order. The model fades them out between 7 and 14 Å, and each sum is of the faded ones, though the chief couplings are given whole. In the model, parallel spins lie 69 meV per spin above this order, with the structure held.", "In the model this order is stable against every small turn, so no spiral, canting or other order lies lower.", "The magnons are from linear spin-wave theory without anisotropy. Their stiffness is the geometric mean of three principal values that run from 490 to 740 meV Å².", "The response is on a k-mesh of 216 points, with a smearing of 0.05 eV.", "With the same couplings, quantum spins that all had one S would have mean-field and Curie–Weiss temperatures (S + 1)/S times as large as these classical ones. But the model's moments differ in size, and if the real spins do too, no such factor holds.", "For Cr, Mn, Fe and Ni, r²SCAN's couplings are usually too strong (judging by Alaei et al., arXiv:2504.15764). Classical spins order too low, which partly hides that in the temperature."]}, "run_times": {"this_property": ["r²SCAN single point (10 atoms, 162 k-points, spin-polarised, light settings): 12 s on 4 vCPUs (AMD EPYC).", "r²SCAN single point with exchange couplings (10 atoms, 6×6×6 k-mesh, spin-polarised): 6.8 min on 4 vCPUs (Intel Xeon).", "UppASD, classical Heisenberg Monte Carlo temperature scan with the model's ground state and spin waves (3 spins and 525 couplings per cell, supercells of some thousands of spins): 2.0 min on 2 vCPUs (Intel Xeon).", "Together these used 32 vCPU-minutes."]}}